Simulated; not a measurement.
{"formula": "AgInTeSe", "space_group": "Cc", "property": "point defect", "of": {"defect": "Pm on Ag's site"}, "method": {"name": "HSE06 supercell at one k-point, with the atoms held where r²SCAN+rVV10 left them after a search in PBEsol, and corrected for its size, with the 4f electrons of Pm held in the core, as many as Pm³⁺ has", "program": "VASP 6.6.1, with our DFT code for the band gap and the permittivities, and pydefect 0.10.1 for the correction", "known_error": "This sort of defect wasn't checked systematically, but donors' levels deeper than 0.1 eV were 0.3 eV from measured ones on average, and anion vacancies' 0.5 eV; any level at which the 4f shell of Pm gains or loses an electron is missing, and so is any charge that needs one."}, "notes": ["Charges from +2 to 0 were calculated, in a supercell of 48 atoms whose images lie 11.7 Å apart. There, at one mean-value k-point, away from Γ, VASP relaxed eleven defect structures with PBEsol, and then, with r²SCAN+rVV10, the best at each charge that the defect held. A relaxation stops, often at its first step in the second functional, once it is predicted to gain under 4 meV more in the first or 8 meV in the second, and that gain is counted. One that runs out of steps may have up to 50 meV left. The size correction (after Kumagai and Oba) uses a static permittivity of 10.3 to 11.2 by axis, from our DFT code's perturbation theory with r²SCAN. That functional gives this crystal a direct gap of only 0.48 eV, so the permittivity is a rough one, from a coarse k-mesh that avoids the points of high symmetry.", "Only the nearest neighbours are listed, so longer bonds may be left out.", "A shallow level's depth isn't the hybrid's own, since the model takes its mass and permittivity from the study in r²SCAN.", "The remaining notes are on the crystal's structure and ground state.", "r²SCAN+rVV10 puts Cu's and Ag's filled d levels too high, so such a compound's gap is typically 0.6 to 1.1 eV too narrow, and can close.", "With spin–orbit coupling a gap in r²SCAN+rVV10 is usually too narrow, so it needn't be nearer the real one than the gap without."], "caution": "Some of these results are doubtful; see the notes after them.", "values": {"host_band_gap_eV": 0.92, "stable_charges": [2, 1, 0], "further_charges_may_be_stable": true, "transition_levels": [{"charges": "+2/+1", "above_valence_band_eV": 0.88, "below_conduction_band_eV": 0.04, "kind": "shallow donor"}, {"charges": "+1/0", "above_valence_band_eV": 0.91, "below_conduction_band_eV": 0.01, "kind": "shallow donor"}]}, "structure": {"cell": {"a": 8.888, "b": 8.899, "c": 7.527, "beta": 125.23}, "sites": [["Ag", "4a", 0, 0.1396, 0], ["In", "4a", 0.0198, 0.383, 0.4984], ["Te", "4a", 0.135, 0.1214, 0.7482], ["Se", "4a", 0.1362, 0.3796, 0.2495]], "relaxed_in": "r²SCAN+rVV10", "starting_structure": "a calculated one from the Open Quantum Materials Database"}, "ground_state": {"method": "r²SCAN+rVV10", "program": "our DFT code", "energy_above_hull_meV_per_atom": 7, "magnetic_order": "none"}, "notes_on_the_results": {"notes": ["VASP then ran HSE06 on three of the defect's structures and on the perfect cell, with the atoms held. Those are the states that were stable in r²SCAN or might become so, and the hybrid hasn't tested any other charge. The valence-band top is the perfect cell's highest level, moved by r²SCAN's step from its k-point to the true top, and the gap of 0.9 eV is HSE06's by our DFT code. These values leave out spin–orbit coupling, which narrows the ground state's gap by 0.10 eV.", "As the Fermi level rises through the gap, the defect's charge goes from +2 to +1, then 0. (+2/+1) is shallow: no deeper state of its electron was found, and a hydrogen-like model with a calculated band mass of 0.09 free-electron masses binds it by roughly 0.043 eV. (+1/0) is shallow: no deeper state of its electron was found, and a hydrogen-like model with a calculated band mass of 0.09 free-electron masses binds it by roughly 0.011 eV. No negative state was found to be stable in the gap.", "Counting from the valence-band top, the study from r²SCAN+rVV10's energies, in the same gap, has (+2/0) at 0.88 eV.", "At a charge of +2, it has 2 Se at 2.80 Å and 2 Te at 3.00 Å, where Ag had 2 Se at 2.64 Å and 2 Te at 2.78 Å.", "The 4f electrons of Pm are held in the core, so any band edge, level or trapping that they would bring is left out. No run was made at a negative charge, since the search stops where PBEsol shows no level of the defect's own for more electrons, so such a state isn't ruled out."]}, "run_times": {"this_property": ["Our DFT code, r²SCAN single point, 2 runs (8 atoms): 12 s (36 k-points) and 30 s (180 k-points) on 4 vCPUs (AMD EPYC).", "Our DFT code, r²SCAN single point with band energies (8 atoms, 100 k-points, bands at 146 k-points): 18 s on 16 vCPUs (AMD EPYC).", "Our DFT code, r²SCAN single point with band energies (8 atoms, 100 k-points, bands at 5 k-points): 19 s on 4 vCPUs (AMD EPYC).", "Our DFT code, HSE06 single point with band energies (8 atoms, 75 k-points, bands at 1 k-point): 2.7 min on 16 vCPUs (AMD EPYC).", "Our DFT code, HSE06 single point (8 atoms, 75 k-points): 2.3 min on 16 vCPUs (AMD EPYC).", "Our DFT code, r²SCAN single point with band energies (8 atoms, 75 k-points, bands at 4 k-points): 14 s on 4 vCPUs (AMD EPYC).", "Our DFT code, r²SCAN DFPT permittivity and Born charges with their ground state (8 atoms, 32 k-points): 2.3 min on 16 vCPUs (AMD EPYC).", "Our DFT code, r²SCAN DFPT Γ-point phonons with their ground state (8 atoms, 32 k-points): 12 min on 16 vCPUs (AMD EPYC).", "pydefect, finite-size charge corrections, 15 runs: 2 to 4 s each on 4 vCPUs (AMD EPYC), summing to 35 s.", "Its runs, timed or not, include those on the perfect crystal, and the semilocal search for the defect's structures."]}}